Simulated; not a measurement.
{"formula": "GdYb3V4O16", "space_group": "C222", "property": "Bader charges", "method": {"name": "r²SCAN, with Bader's analysis of the density", "program": "our DFT code", "known_error": "In our tests on over 100 crystals, our DFT code's and VASP's mean charges of an element differed by 0.01 e in the median, and by about 0.3 e at most, in perchlorates, where our DFT code's match a calculation with all the electrons."}, "notes": ["A Bader charge is not an oxidation state: in a salt it's usually smaller, and in an alloy it also counts how the atoms share the space.", "Our own script averages the atoms' charges, and gives any maximum of the density on a bond between two like atoms of a non-metal or metalloid to those atoms.", "The values leave out spin–orbit coupling.", "The remaining notes are on the crystal's structure and ground state.", "r²SCAN binds trivalent Yb too weakly, by about 0.6 eV for each Yb atom beyond its usual error, and divalent YbCl₂ by 0.4, in our tests against measurement. It also puts Yb's filled 4f levels too high, which narrows the gap of a compound of divalent Yb or closes it.", "Beside the open 4f shell of trivalent Ce, Eu or Yb, the gap in r²SCAN usually opens at the 4f levels, and was 4 to 8 times too narrow in our tests on five oxides.", "With spin–orbit coupling a gap in r²SCAN is usually too narrow, so it needn't be nearer the real one than the gap without.", "r²SCAN can choose the wrong magnetic order, or give one to a crystal that really has none."], "caution": "Some of these results are doubtful; see the notes after them.", "structure": {"cell": {"a": 6.256, "b": 10.004, "c": 10.03}, "sites": [["Gd", "2a", 0, 0, 0], ["Yb", "2c", 0.5, 0, 0.5], ["Yb", "4k", 0.25, 0.25, 0.2521], ["V", "2b", 0, 0.5, 0], ["V", "2d", 0, 0, 0.5], ["V", "4k", 0.25, 0.25, 0.7447], ["O", "8l", 0.0743, 0.1588, 0.8372], ["O", "8l", 0.0745, 0.3436, 0.6538], ["O", "8l", 0.1717, 0.406, 0.0933], ["O", "8l", 0.1744, 0.0927, 0.4072]], "relaxed_in": "r²SCAN", "starting_structure": "a guess, made by putting other elements into another crystal's structure, and relaxing or resizing it with learned potentials"}, "values": {"mean_charges_e": null}, "ground_state": {"method": "r²SCAN", "program": "our DFT code", "energy_above_hull_meV_per_atom": 0, "magnetic_order": "ferromagnetic", "kind_of_order_is_decided_in_this_method": false}, "notes_on_the_results": {"notes": ["A run for this analysis departs from the ground state's: a moment differs by 1.92 μB. So one of the two isn't converged, or they are in different states. For that reason its figures, which follow, don't count as the crystal's values.", "Bader charges, in e, as each element's mean: Gd +2.24, Yb +2.26, V +2.27 and O −1.13.", "The atoms' regions have mean volumes, in Å³, of: Gd 13.7, Yb 11.8, V 7.4 and O 14.7.", "The remaining notes are on the crystal's structure and ground state.", "The magnetic order is undecided, since the lowest states are too close to rank with confidence."]}, "run_times": {"this_property": ["Our DFT code, r²SCAN single point with Bader charges (24 atoms, 144 k-points, spin-polarised): 9.9 min on 16 vCPUs (Intel Xeon)."]}}